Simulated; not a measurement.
{"formula": "AgMnTiS4", "space_group": "Imma", "property": "magnetic moments under pressure", "method": {"name": "r²SCAN, from cells of slightly less and more volume with the shape and atoms relaxed, at 0 K", "program": "dft", "known_error": "In our tests of r²SCAN on three strongly magnetic metals, the net moment's fall with pressure was within 12% of the measured one in two of them, but three times too small in YFe₂, and in 29 crystals whose d ln m/d ln V was 1 or more, another meta-GGA found no magnetic order in half, and typically differed by a factor of two in the rest."}, "notes": ["The remaining notes are on the crystal's structure and ground state.", "Without a U, r²SCAN can turn an insulating sulfide or selenide with moments into a metal, as r²SCAN did GaV₄S₈ in our tests, though most such metals had no gap in HSE06 either.", "r²SCAN can give a metal moments that are too large, or that the real one lacks, and can choose the wrong order."], "structure": {"cell": {"a": 7.223, "b": 7.412, "c": 10.192}, "sites": [["Ag", "4e", 0, 0.25, 0.6271], ["Mn", "4a", 0, 0, 0], ["Ti", "4c", 0.25, 0.25, 0.25], ["S", "8h", 0, 0.0256, 0.2388], ["S", "8i", 0.2245, 0.25, 0.0131]], "relaxed_in": "r²SCAN", "starting_structure": "a calculated one, made by putting other elements into a structure from the Materials Project or the Crystallography Open Database and relaxing it with the learned potential PET-OMat"}, "values": {"log_moment_slope_with_log_volume": 0.49, "hydrostatic_bulk_modulus_GPa": 79.1}, "ground_state": {"method": "r²SCAN", "program": "dft", "energy_above_hull_meV_per_atom": 3, "magnetic_order": "ferromagnetic"}, "notes_on_the_results": {"notes": ["With 2% less and more volume (steps of 0.02 in ln V), and the shape and atoms relaxed, in the same magnetic order, the pressure changes by +1.66 and −1.51 GPa, which is a bulk modulus of 79.1 GPa. Each 1% of volume changes a by 0.31%, b by 0.32% and c by 0.37%.", "The integral of the spin density's size, which is 0.69 μB per atom, changes by −0.96% when squeezed and by +0.98% when stretched, so d ln m/d ln V is 0.49. The net moment doesn't change."]}, "run_times": {"this_property": ["r²SCAN relaxation in a fixed cell, 8 runs (14 atoms, 7×7×7 k-mesh, spin-polarised): from 29 s (3 steps) to 49 s (4 steps) on 16 vCPUs (AMD EPYC), summing to 4.7 min."]}}